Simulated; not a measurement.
{"formula": "Bi2Te2Se", "space_group": "R-3m", "property": "self-trapping of a carrier as a small polaron", "of": {"carrier": "electron"}, "method": {"name": "r²SCAN+rVV10 supercell at one k-point, searched from several distortions in PBEsol, with the carrier's self-interaction avoided by taking its energy from an orbital of the distorted, neutral cell and its forces from a run with a twentieth of it", "program": "VASP 6.6.1, with our DFT code for the permittivities", "known_error": "In 34 cases in oxides and halides, of which only three were free holes, it agreed with measurement on whether a carrier traps itself."}, "notes": ["A starting distortion around a single atom was calculated for Bi, and for no other element.", "The values leave out spin–orbit coupling.", "The remaining notes are on the crystal's structure and ground state.", "The ground state's two gaps alone don't show whether spin–orbit coupling has inverted the bands.", "Without spin–orbit coupling, the gap in r²SCAN+rVV10 of a compound of Pb, Bi or Po can be far wider than the real one, as it is in PbTe and Bi₂Te₃.", "With spin–orbit coupling a gap in r²SCAN+rVV10 is usually too narrow, unless the bands are inverted, so it needn't be nearer the real one than the gap without."], "values": {"trapping_energy_eV": 0.0}, "structure": {"cell": {"a": 4.303, "c": 30.935}, "sites": [["Bi", "6c", 0, 0, 0.3931], ["Te", "6c", 0, 0, 0.2168], ["Se", "3a", 0, 0, 0]], "relaxed_in": "r²SCAN+rVV10", "starting_structure": "a calculated one from the Materials Project"}, "ground_state": {"method": "r²SCAN+rVV10", "program": "our DFT code", "energy_above_hull_meV_per_atom": 0, "magnetic_order": "none"}, "notes_on_the_results": {"notes": ["The supercell has 50 atoms, and its images lie 11.4 Å apart. In that cell, at one mean-value k-point, away from Γ, VASP relaxed three starting distortions with PBEsol, in which none bound the electron, and then the likeliest of them with r²SCAN+rVV10. In r²SCAN+rVV10, at that k-point, the undistorted cell's lowest empty orbital is 68% on Bi, 24% on Te and 8% on Se, counting only what lies within spheres about the atoms, which would miss much of it if it is s-like.", "No self-trapped electron was found. From the likeliest starting structure it spread too far to count as localised in both functionals, even when the forces that it exerts on the atoms were artificially increased. So the trapping energy is given as 0. A large polaron, wider than the cell, isn't ruled out."]}, "run_times": {"this_property": ["Our DFT code, r²SCAN single point, 2 runs (5 atoms): 3 s (64 k-points) and 4 s (338 k-points) on 4 vCPUs (AMD EPYC).", "Our DFT code, r²SCAN single point with band energies, 2 runs (5 atoms, 147 k-points): 6 s (bands at 3 k-points) and 7 s (bands at 88 k-points) on 4 vCPUs (AMD EPYC).", "Our DFT code, r²SCAN DFPT Γ-point phonons, permittivity and Born charges with their ground state (5 atoms, 338 k-points, further k-points of its own for the field's response): 79 s on 16 vCPUs (AMD EPYC)."]}}